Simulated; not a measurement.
{"film": "amorphous In–Ga oxide (In:Ga = 1:2)", "defect": "one H in an oxygen vacancy", "method": "Plane-wave PAW DFT in VASP 6.6.1, with the potentials In_d, Ga_d_GW, Zn, O and H, at 450 eV, in a periodic amorphous cell of about 72 metal atoms, made self-consistent at the one k-point (¼, ¼, ¼). Each run begins with a rough one in PBEsol, which in a charged cell gives a BRMIX warning, as it starts from neutral atoms. Every run is a single point at a structure that r²SCAN relaxed in our DFT code, in a cell that a learned potential had quenched. A defect's structure is a minimum from a search about one site. It needn't be the lowest there, nor its charge the stable one. The cell has one defect for about 100 O, and a uniform background cancels any charge. Its O are matched to the perfect film's by the least movement, which also names any vacant site, and a distance from the defect is from the nearest of that site and its H. r²SCAN and LAK are meta-GGAs, and HSE06 is a screened hybrid. A quadrupole coupling, as NMR sees it, is C_Q = eQV_zz/h, where V_zz is the largest principal value in size of the electric field gradient at the nucleus, with the atoms at rest and no spin. η is that tensor's asymmetry, from 0 to 1, and near 1 the sign of C_Q means little. Q is 2.85783 for ²H, −25.58 for ¹⁷O, 772 for ¹¹⁵In, 107 for ⁷¹Ga and 122 for ⁶⁷Zn, in mb (Pyykkö, Mol. Phys. 116, 1328, 2018), the last good to 8%. The cores are frozen, so their polarisation is left out. The atoms described are any H, any hydroxyl's O, the nearest metal to any H on metal and, where electrons are trapped, the nearby metal or pair of metals whose spheres gain most s electrons in r²SCAN. Beside an H, those must also match the metals that hold the electrons in our DFT code. If that leaves no O or no metal, the most changed one is added, which is that within 4 Å whose 1s level the defect moves most, up or down. In, Ga and Zn count as bonded to O within 2.65, 2.35 and 2.5 Å, and to H within 2.45, 2.2 and 2.25, and H to O within 1.3.", "film's_making": "The film is modelled by 8 cubic, periodic and stoichiometric cells of 180 atoms, with no surface and no hydrogen of their own. A learned potential cooled each from a melt, at 10 K/ps from 1,900 to 700 K, at no pressure. r²SCAN relaxed the cells to zero pressure, though a cube keeps a shear stress of about 1 GPa, and aged them: it put a vacancy (neutral, and +2) or a proton at each O, or a hydride beside each metal atom, relaxed, undid that and relaxed again, and kept any form that was over 0.04 eV lower with no O–O or metal–metal bond. A wider search can still find lower ones. A sputtered or ALD film isn't made so, and its structure may differ.", "known_errors": "Against PySCF's r²SCAN with all electrons in 11 small molecules, the gradients at In, Ga and Zn were on average 10 to 12% too small with the usual potentials, and 2 to 4% with semicore ones, which free the next s and p shells. With either they were about 4% too small at O, and 3% too large at H. In four cells of amorphous InGaZnO₄, semicore potentials raised In's by 10%, Ga's by 9% and Zn's by 4%. No value here is corrected for that. In five defects' cells with the usual potentials, a cutoff of 600 eV or four k-points moved an element's in r²SCAN by under 1% on average. No larger cell was tried, and no second code has repeated a film.", "lab_check": "Against seven measured couplings of Zn, Ga and O in crystalline oxides and hydroxides, r²SCAN's median miss was 20%, which misses our bar of 15%, LAK's 20% and HSE06's 18%. r²SCAN's were 20 to 26% too small at three Ga, 43% at the one Zn, and up to 17% too large at three O. With semicore potentials, which we tried afterwards, its median miss was 18%. We found none at In or H, or in a film.", "series": "Quadrupole couplings: single H atoms in oxygen vacancies in amorphous In–Ga oxide (In:Ga = 1:2)", "cell": {"name": "cell 5, site 87", "atoms_with_no_defect": "In24 Ga48 O108", "side_Å": 13.04, "film's_density_g/cm³": 5.82}, "charge": "+1", "hydrogen_is": "H on metal", "metals_about_the_vacant_site_in_the_perfect_film": "In2Ga2", "atoms_within_4_Å_of_the_defect_or_described_below,_by_their_numbers_in_this_cell,_xyz_in_Å": "the vacant site: 0.42 0.25 -0.36; H 179: 0.00 0.00 0.00; Ga 69: -0.97 1.19 0.56; In 12: 0.00 -1.10 -1.94; In 13: 1.98 -0.82 0.87; O 97: 0.79 0.66 -2.72; O 93: 1.89 -1.57 -1.06; Ga 34: 2.26 1.30 -1.67; O 101: 2.89 0.93 0.00; O 132: 0.15 2.11 1.70; O 178: -2.73 0.60 0.44; O 164: -1.98 -1.45 -1.51; O 177: -1.45 2.52 -0.60; O 153: 0.65 -2.43 1.60; O 79: -1.37 -0.04 2.76; O 112: 1.44 -0.10 2.83; Ga 60: -3.02 -1.15 -0.01; O 144: 1.77 3.04 -1.97; Ga 28: 0.11 1.14 3.30; In 0: -1.13 -2.13 2.64; Ga 55: -3.28 2.00 -0.87; O 176: 3.40 0.57 -2.94; O 175: 0.60 -2.67 -3.06; O 72: -2.95 -2.24 1.48", "about_this_form": ["This form is a minimum in r²SCAN, but not in HSE06. Relaxing it in HSE06 in our DFT code led to another structure, with a move of 0.5 Å and a formation energy about 0.1 eV lower. All values here, HSE06's included, are at r²SCAN's structure."], "nuclei": [{"nucleus": "²H of atom 179", "is": "an H on metal", "neighbours_(and_how_many_O_each_metal_has)": "Ga at 1.63 Å (3 O), In at 2.22 Å (4 O), In at 2.31 Å (5 O); nearest O at 2.68 and 2.71 Å", "C_Q_MHz": {"r²SCAN": 0.063, "LAK": 0.066, "HSE06": 0.064}, "η": {"r²SCAN": 0.33, "LAK": 0.33, "HSE06": 0.34}}, {"nucleus": "¹⁷O of atom 101", "is": "the most changed O within 4 Å", "neighbours_(and_how_many_O_each_metal_has)": "Ga at 1.82 Å (4 O), Ga at 1.87 Å (4 O), In at 2.15 Å (5 O)", "from_the_defect_Å": 2.58, "in_the_perfect_film": "Ga at 1.83 Å (4 O), Ga at 1.87 Å (5 O), In at 2.16 Å (6 O)", "moved_from_there_Å": 0.21, "in_the_perfect_film_in_r²SCAN": {"C_Q_MHz": 4.76, "η": 0.63}, "C_Q_MHz": {"r²SCAN": 5.64, "LAK": 5.22, "HSE06": 5.89}, "η": {"r²SCAN": 0.35, "LAK": 0.38, "HSE06": 0.33}}, {"nucleus": "⁷¹Ga of atom 69", "is": "the nearest metal to an H on metal", "neighbours": "O at 1.83, 1.84 and 1.86 Å; H at 1.63 Å; nearest metal Ga at 2.84 Å", "from_the_defect_Å": 1.63, "in_the_perfect_film": "O at 1.83, 1.85, 1.85 and 1.87 Å; nearest metal Ga at 2.74 Å", "moved_from_there_Å": 0.18, "in_the_perfect_film_in_r²SCAN": {"C_Q_MHz": 26.3, "η": 0.32}, "C_Q_MHz": {"r²SCAN": 23.2, "LAK": 23.1, "HSE06": 23.9}, "η": {"r²SCAN": 0.5, "LAK": 0.51, "HSE06": 0.53}}], "other_atoms_within_4_Å": {"columns": "the atom (and its neighbours), its distance from the defect in Å, C_Q in MHz in the perfect film in r²SCAN, the same here in r²SCAN, LAK and HSE06, and η here in r²SCAN", "rows": ["In 12 (4 O and 1 H, was 5 O) 2.12 390 280 277 294 0.25", "In 13 (5 O and 1 H, was 6 O) 2.25 -142 -221 -221 -235 0.69", "O 97 (InGa2) 2.43 3.68 5.17 4.94 5.29 0.37", "O 93 (In2Ga, was In3Ga) 2.45 3.45 4.09 3.81 4.28 0.59", "Ga 34 (4 O, was 5 O) 2.49 16.8 24.3 24.4 25.2 0.16", "O 132 (Ga3) 2.71 5.35 4.96 4.64 5.15 0.38", "O 178 (Ga3) 2.83 4.81 4.34 4.06 4.50 0.55", "O 164 (In2Ga) 2.88 5.06 5.63 5.22 5.84 0.55", "O 177 (Ga3) 2.95 5.13 4.36 4.08 4.57 0.49", "O 153 (In4) 2.98 -3.09 -2.98 -2.80 -3.10 0.49", "O 79 (InGa2) 3.08 4.53 3.82 3.61 3.99 0.41", "O 112 (In3Ga) 3.18 2.66 2.93 2.74 3.05 0.67", "Ga 60 (4 O) 3.23 -16.2 13.2 13.0 13.5 0.69", "O 144 (Ga3) 3.49 6.19 6.16 5.74 6.38 0.28", "Ga 28 (5 O) 3.50 -16.7 -16.1 -16.3 -16.6 0.81", "In 0 (5 O) 3.58 198 201 197 211 0.78", "Ga 55 (5 O, was 4 O) 3.94 23.4 -22.2 -22.4 -23.0 0.50", "O 176 (InGa2) 3.96 3.57 4.13 3.91 4.27 0.40", "O 175 (In2Ga) 3.98 6.04 5.62 5.13 5.92 0.28", "O 72 (InGa2) 3.99 6.06 6.11 5.78 6.29 0.23"]}, "run_times": ["r²SCAN ground state, with core levels and field gradients, in VASP, 2 runs (180 atoms): 662 to 741 s each on 16 vCPUs (AMD EPYC, Intel Xeon).", "LAK ground state, with core levels and field gradients, in VASP (180 atoms): 913 s on 16 vCPUs (Intel Xeon).", "HSE06 ground state, with core levels and field gradients, in VASP (180 atoms): 2,959 s on 16 vCPUs (Intel Xeon)."]}